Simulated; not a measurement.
{"material": "amorphous B₀.₆Nb₀.₄O₁.₉ on 4H-SiC", "family": "amorphous insulators on GaN and silicon carbide", "design": {"channel": "4H-SiC", "host": "B", "guest": "Nb", "share": 0.4, "nitrogen": 0}, "what": "one periodic stack of amorphous B₀.₆Nb₀.₄O₁.₉ and 4H-SiC(0001), with two interfaces", "formula": "Nb15B23C120H24O84Si120", "method": "Quenched from the melt with the learned potential PET-MAD, and partly relaxed in r²SCAN with the channel's inner planes held. The barriers use this stack's line-up, HSE06 edges for the channel, and dielectric-dependent PBE0 edges for the vibrating glass. The channel is two mirrored halves, whose backs are capped with hydrogen and face each other across a gap.", "check_against_measurements": {"summary": "Barriers for holes were compared with 18 photoemission values from three groups, mostly of simple oxides on GaN. A change of insulator within one group's values was 0.63 eV off, against 1.03 eV for predicting no change, but among the metal oxides alone it was hardly better than predicting no change. Barriers for electrons failed the same check (1.6 eV off, no better than no change), and oxynitrides, the interface's own dipole and the other properties are unchecked.", "properties": {"barrier for holes": {"bar": "missed, with an error in a change of 0.63 eV, where 0.5 was allowed and predicting no change gives 1.03", "least_change_taken_as_resolved": "0.65 eV"}}, "failed": {"barrier for electrons": "an error in a change of 1.63 eV, against a bar of 0.50 and 1.60 for predicting no change"}}, "known_limit": "Against 12 measured cases on GaN and SiC, ten of this method's conduction edges were within about 0.8 eV, as often high as low. MgO's was about 3 eV too low, and that of an oxide of Al and Ti 1.5 eV too high. So a change in the barrier for electrons between insulators was no better than predicting none.", "caveats": ["By our own rule, a cell is partly crystallised if its cations' strongest Bragg peak is over half a perfect crystal's. Glassy ones have 0.15 to 0.4 of it, and some lie between.", "The hybrid's gaps of these glasses can miss those of real films by about 2 eV either way. Silica's is 9.9 eV against a measured 8.9 (Afanas'ev and Stesmans, 2000), and MgO's barriers on GaN are 2.3 eV for holes and 0.1 for electrons, against a measured 1.2 and 2.8 (Supardan and colleagues, 2019)."], "quench_ps": 13.8, "partly_crystallised": false, "strongest_bragg_peak_of_the_cations": 0.163, "barriers_ev": {"electrons": 0.832, "holes": 2.282}, "r2scan_gap_at_one_k_point_ev": 2.296, "largest_force_left_ev_angstrom": 0.122, "structure_from_learned_potential": {"lattice_angstrom": [[9.228, 5.328, 0.0], [-9.228, 5.328, 0.0], [0.0, 0.0, 46.455]], "sites_fractional": [["Si", 0.9992, 0.4996, 0.5886], ["Si", 0.1612, 0.8336, 0.5894], ["Si", 0.9952, 0.0041, 0.5891], ["Si", 0.1646, 0.3379, 0.5911], ["Si", 0.3336, 0.6712, 0.5885], ["Si", 0.3303, 0.1673, 0.5903], ["Si", 0.5043, 0.5091, 0.5896], ["Si", 0.6647, 0.831, 0.588], ["Si", 0.4979, 1.0, 0.5904], ["Si", 0.667, 0.3409, 0.5925], ["Si", 0.841, 0.6746, 0.5895], ["Si", 0.8337, 0.1653, 0.5895], ["C", 0.1652, 0.6684, 0.576], ["C", 0.3315, 0.0003, 0.577], ["C", 0.1653, 0.1707, 0.5774], ["C", 0.3333, 0.5023, 0.577], ["C", 0.5004, 0.8362, 0.5757], ["C", 0.4992, 0.3366, 0.578], ["C", 0.6713, 0.6687, 0.5753], ["C", 0.8292, 0.9995, 0.5752], ["C", 0.6665, 0.1709, 0.5787], ["C", 0.8333, 0.5029, 0.577], ["C", 0.0011, 0.8406, 0.5754], ["C", 0.9986, 0.3329, 0.5759], ["Si", 0.1664, 0.667, 0.5354], ["Si", 0.3328, 0.9998, 0.536], ["Si", 0.1665, 0.1676, 0.5361], ["Si", 0.3331, 0.4999, 0.5359], ["Si", 0.5001, 0.8341, 0.5353], ["Si", 0.5001, 0.334, 0.5364], ["Si", 0.6678, 0.6668, 0.5352], ["Si", 0.8325, 0.9997, 0.5351], ["Si", 0.6666, 0.1678, 0.5366], ["Si", 0.8327, 0.5001, 0.536], ["Si", 0.0001, 0.8348, 0.5352], ["Si", 0.9998, 0.3329, 0.5355], ["C", 0.1667, 0.5, 0.5223], ["C", 0.3333, 0.8333, 0.5223], ["C", 0.1667, 1.0, 0.5223], ["C", 0.3333, 0.3333, 0.5223], ["C", 0.5, 0.6667, 0.5223], ["C", 0.5, 0.1667, 0.5223], ["C", 0.6667, 0.5, 0.5223], ["C", 0.8333, 0.8333, 0.5223], ["C", 0.6667, 1.0, 0.5223], ["C", 0.8333, 0.3333, 0.5223], ["C", 0.0, 0.6667, 0.5223], ["C", 0.0, 0.1667, 0.5223], ["Si", 0.1667, 0.5, 0.4815], ["Si", 0.3333, 0.8333, 0.4815], ["Si", 0.1667, 1.0, 0.4815], ["Si", 0.3333, 0.3333, 0.4815], ["Si", 0.5, 0.6667, 0.4815], ["Si", 0.5, 0.1667, 0.4815], ["Si", 0.6667, 0.5, 0.4815], ["Si", 0.8333, 0.8333, 0.4815], ["Si", 0.6667, 1.0, 0.4815], ["Si", 0.8333, 0.3333, 0.4815], ["Si", 0.0, 0.6667, 0.4815], ["Si", 0.0, 0.1667, 0.4815], ["C", 0.1667, 0.6667, 0.4679], ["C", 0.3333, 0.0, 0.4679], ["C", 0.1667, 0.1667, 0.4679], ["C", 0.3333, 0.5, 0.4679], ["C", 0.5, 0.8333, 0.4679], ["C", 0.5, 0.3333, 0.4679], ["C", 0.6667, 0.6667, 0.4679], ["C", 0.8333, 0.0, 0.4679], ["C", 0.6667, 0.1667, 0.4679], ["C", 0.8333, 0.5, 0.4679], ["C", 0.0, 0.8333, 0.4679], ["C", 0.0, 0.3333, 0.4679], ["Si", 0.1667, 0.6667, 0.4273], ["Si", 0.3333, 0.0, 0.4273], ["Si", 0.1667, 0.1667, 0.4273], ["Si", 0.3333, 0.5, 0.4273], ["Si", 0.5, 0.8333, 0.4273], ["Si", 0.5, 0.3333, 0.4273], ["Si", 0.6667, 0.6667, 0.4273], ["Si", 0.8333, 0.0, 0.4273], ["Si", 0.6667, 0.1667, 0.4273], ["Si", 0.8333, 0.5, 0.4273], ["Si", 0.0, 0.8333, 0.4273], ["Si", 0.0, 0.3333, 0.4273], ["C", 1.0, 0.5, 0.4139], ["C", 0.1667, 0.8333, 0.4139], ["C", 0.0, 0.0, 0.4139], ["C", 0.1667, 0.3333, 0.4139], ["C", 0.3333, 0.6667, 0.4139], ["C", 0.3333, 0.1667, 0.4139], ["C", 0.5, 0.5, 0.4139], ["C", 0.6667, 0.8333, 0.4139], ["C", 0.5, 1.0, 0.4139], ["C", 0.6667, 0.3333, 0.4139], ["C", 0.8333, 0.6667, 0.4139], ["C", 0.8333, 0.1667, 0.4139], ["Si", 1.0, 0.5, 0.3731], ["Si", 0.1667, 0.8333, 0.3731], ["Si", 0.0, 0.0, 0.3731], ["Si", 0.1667, 0.3333, 0.3731], ["Si", 0.3333, 0.6667, 0.3731], ["Si", 0.3333, 0.1667, 0.3731], ["Si", 0.5, 0.5, 0.3731], ["Si", 0.6667, 0.8333, 0.3731], ["Si", 0.5, 1.0, 0.3731], ["Si", 0.6667, 0.3333, 0.3731], ["Si", 0.8333, 0.6667, 0.3731], ["Si", 0.8333, 0.1667, 0.3731], ["C", 0.1667, 0.6667, 0.3595], ["C", 0.3333, 0.0, 0.3595], ["C", 0.1667, 0.1667, 0.3595], ["C", 0.3333, 0.5, 0.3595], ["C", 0.5, 0.8333, 0.3595], ["C", 0.5, 0.3333, 0.3595], ["C", 0.6667, 0.6667, 0.3595], ["C", 0.8333, 0.0, 0.3595], ["C", 0.6667, 0.1667, 0.3595], ["C", 0.8333, 0.5, 0.3595], ["C", 0.0, 0.8333, 0.3595], ["C", 0.0, 0.3333, 0.3595], ["H", 0.1667, 0.6667, 0.3365], ["H", 0.3333, 0.0, 0.3365], ["H", 0.1667, 0.1667, 0.3365], ["H", 0.3333, 0.5, 0.3365], ["H", 0.5, 0.8333, 0.3365], ["H", 0.5, 0.3333, 0.3365], ["H", 0.6667, 0.6667, 0.3365], ["H", 0.8333, 0.0, 0.3365], ["H", 0.6667, 0.1667, 0.3365], ["H", 0.8333, 0.5, 0.3365], ["H", 0.0, 0.8333, 0.3365], ["H", 0.0, 0.3333, 0.3365], ["Si", 0.0032, 0.505, 0.0007], ["Si", 0.1644, 0.8362, 1.0], ["Si", 0.9984, 0.0042, 0.001], ["Si", 0.1676, 0.3365, 0.0003], ["Si", 0.3315, 0.6652, 0.9996], ["Si", 0.3297, 0.1635, 0.9995], ["Si", 0.5046, 0.5013, 0.0001], ["Si", 0.6654, 0.8342, 0.9999], ["Si", 0.4947, 0.9967, 0.0009], ["Si", 0.673, 0.3321, 0.9971], ["Si", 0.8274, 0.665, 0.0002], ["Si", 0.8365, 0.1658, 0.0018], ["C", 0.1686, 0.6712, 0.0138], ["C", 0.3309, 0.9999, 0.0144], ["C", 0.1663, 0.1687, 0.0137], ["C", 0.3364, 0.5008, 0.0133], ["C", 0.4983, 0.8318, 0.0132], ["C", 0.5024, 0.3312, 0.0115], ["C", 0.6655, 0.6686, 0.0144], ["C", 0.8315, 0.9983, 0.0148], ["C", 0.6665, 0.1647, 0.0126], ["C", 0.8333, 0.5007, 0.0129], ["C", 0.9962, 0.8339, 0.0128], ["C", 0.0005, 0.336, 0.0142], ["Si", 0.1673, 0.6679, 0.0542], ["Si", 0.3327, 0.9999, 0.0544], ["Si", 0.1668, 0.1672, 0.0542], ["Si", 0.3341, 0.5002, 0.054], ["Si", 0.4995, 0.8327, 0.054], ["Si", 0.5008, 0.3327, 0.0532], ["Si", 0.6664, 0.6672, 0.0544], ["Si", 0.8328, 0.9992, 0.0548], ["Si", 0.6664, 0.1667, 0.0538], ["Si", 0.8329, 0.4998, 0.0538], ["Si", 0.9991, 0.8333, 0.0539], ["Si", 0.0002, 0.334, 0.0544], ["C", 0.1667, 0.5, 0.0676], ["C", 0.3333, 0.8333, 0.0676], ["C", 0.1667, 1.0, 0.0676], ["C", 0.3333, 0.3333, 0.0676], ["C", 0.5, 0.6667, 0.0676], ["C", 0.5, 0.1667, 0.0676], ["C", 0.6667, 0.5, 0.0676], ["C", 0.8333, 0.8333, 0.0676], ["C", 0.6667, 1.0, 0.0676], ["C", 0.8333, 0.3333, 0.0676], ["C", 0.0, 0.6667, 0.0676], ["C", 0.0, 0.1667, 0.0676], ["Si", 0.1667, 0.5, 0.1084], ["Si", 0.3333, 0.8333, 0.1084], ["Si", 0.1667, 1.0, 0.1084], ["Si", 0.3333, 0.3333, 0.1084], ["Si", 0.5, 0.6667, 0.1084], ["Si", 0.5, 0.1667, 0.1084], ["Si", 0.6667, 0.5, 0.1084], ["Si", 0.8333, 0.8333, 0.1084], ["Si", 0.6667, 1.0, 0.1084], ["Si", 0.8333, 0.3333, 0.1084], ["Si", 0.0, 0.6667, 0.1084], ["Si", 0.0, 0.1667, 0.1084], ["C", 0.1667, 0.6667, 0.122], ["C", 0.3333, 0.0, 0.122], ["C", 0.1667, 0.1667, 0.122], ["C", 0.3333, 0.5, 0.122], ["C", 0.5, 0.8333, 0.122], ["C", 0.5, 0.3333, 0.122], ["C", 0.6667, 0.6667, 0.122], ["C", 0.8333, 0.0, 0.122], ["C", 0.6667, 0.1667, 0.122], ["C", 0.8333, 0.5, 0.122], ["C", 0.0, 0.8333, 0.122], ["C", 0.0, 0.3333, 0.122], ["Si", 0.1667, 0.6667, 0.1626], ["Si", 0.3333, 0.0, 0.1626], ["Si", 0.1667, 0.1667, 0.1626], ["Si", 0.3333, 0.5, 0.1626], ["Si", 0.5, 0.8333, 0.1626], ["Si", 0.5, 0.3333, 0.1626], ["Si", 0.6667, 0.6667, 0.1626], ["Si", 0.8333, 0.0, 0.1626], ["Si", 0.6667, 0.1667, 0.1626], ["Si", 0.8333, 0.5, 0.1626], ["Si", 0.0, 0.8333, 0.1626], ["Si", 0.0, 0.3333, 0.1626], ["C", 1.0, 0.5, 0.176], ["C", 0.1667, 0.8333, 0.176], ["C", 0.0, 0.0, 0.176], ["C", 0.1667, 0.3333, 0.176], ["C", 0.3333, 0.6667, 0.176], ["C", 0.3333, 0.1667, 0.176], ["C", 0.5, 0.5, 0.176], ["C", 0.6667, 0.8333, 0.176], ["C", 0.5, 1.0, 0.176], ["C", 0.6667, 0.3333, 0.176], ["C", 0.8333, 0.6667, 0.176], ["C", 0.8333, 0.1667, 0.176], ["Si", 1.0, 0.5, 0.2168], ["Si", 0.1667, 0.8333, 0.2168], ["Si", 0.0, 0.0, 0.2168], ["Si", 0.1667, 0.3333, 0.2168], ["Si", 0.3333, 0.6667, 0.2168], ["Si", 0.3333, 0.1667, 0.2168], ["Si", 0.5, 0.5, 0.2168], ["Si", 0.6667, 0.8333, 0.2168], ["Si", 0.5, 1.0, 0.2168], ["Si", 0.6667, 0.3333, 0.2168], ["Si", 0.8333, 0.6667, 0.2168], ["Si", 0.8333, 0.1667, 0.2168], ["C", 0.1667, 0.6667, 0.2304], ["C", 0.3333, 0.0, 0.2304], ["C", 0.1667, 0.1667, 0.2304], ["C", 0.3333, 0.5, 0.2304], ["C", 0.5, 0.8333, 0.2304], ["C", 0.5, 0.3333, 0.2304], ["C", 0.6667, 0.6667, 0.2304], ["C", 0.8333, 0.0, 0.2304], ["C", 0.6667, 0.1667, 0.2304], ["C", 0.8333, 0.5, 0.2304], ["C", 0.0, 0.8333, 0.2304], ["C", 0.0, 0.3333, 0.2304], ["H", 0.1667, 0.6667, 0.2534], ["H", 0.3333, 0.0, 0.2534], ["H", 0.1667, 0.1667, 0.2534], ["H", 0.3333, 0.5, 0.2534], ["H", 0.5, 0.8333, 0.2534], ["H", 0.5, 0.3333, 0.2534], ["H", 0.6667, 0.6667, 0.2534], ["H", 0.8333, 0.0, 0.2534], ["H", 0.6667, 0.1667, 0.2534], ["H", 0.8333, 0.5, 0.2534], ["H", 0.0, 0.8333, 0.2534], ["H", 0.0, 0.3333, 0.2534], ["Nb", 0.2205, 0.4846, 0.8727], ["O", 0.2798, 0.7468, 0.8051], ["O", 0.7787, 0.1147, 0.7078], ["Nb", 0.2883, 0.9239, 0.7882], ["Nb", 0.9264, 0.8466, 0.8719], ["B", 0.9606, 0.577, 0.7012], ["O", 0.6671, 0.8408, 0.9645], ["O", 0.492, 0.363, 0.7607], ["O", 0.8753, 0.6545, 0.8767], ["O", 0.0129, 0.5513, 0.6768], ["Nb", 0.7196, 0.7824, 0.7855], ["O", 0.9622, 0.3526, 0.9248], ["O", 0.4817, 0.3951, 0.8116], ["O", 0.5084, 0.0074, 0.7954], ["O", 0.7626, 0.4536, 0.9073], ["O", 0.0433, 0.41, 0.8634], ["O", 0.2147, 0.6127, 0.9066], ["Nb", 0.2988, 0.2647, 0.8284], ["O", 0.0077, 0.8213, 0.6662], ["O", 0.2741, 0.3158, 0.8708], ["B", 0.6312, 0.5826, 0.6825], ["Nb", 0.378, 0.8501, 0.8815], ["O", 0.9728, 0.0098, 0.6244], ["B", 0.7689, 0.2924, 0.858], ["O", 0.7007, 0.3295, 0.9625], ["O", 0.3732, 0.0419, 0.6632], ["B", 0.6655, 0.605, 0.9518], ["B", 0.8031, 0.5088, 0.88], ["O", 0.2852, 0.4648, 0.8315], ["O", 0.8758, 0.456, 0.7189], ["B", 0.3339, 0.6977, 0.6521], ["O", 0.3432, 0.6878, 0.8577], ["O", 0.0998, 0.1505, 0.7265], ["B", 0.1484, 0.2932, 0.7323], ["O", 0.1337, 0.8203, 0.6245], ["B", 0.4109, 0.9515, 0.6505], ["O", 0.8551, 0.0318, 0.9255], ["O", 0.5344, 0.5177, 0.965], ["O", 0.3492, 0.1349, 0.7835], ["O", 0.9216, 0.8524, 0.7802], ["O", 0.146, 0.1922, 0.8076], ["Nb", 0.3749, 0.645, 0.8107], ["Nb", 0.1575, 0.497, 0.9407], ["O", 0.9766, 0.2855, 0.6826], ["O", 0.9913, 0.024, 0.9653], ["O", 0.6092, 0.0987, 0.9273], ["O", 0.2408, 0.1674, 0.9127], ["B", 0.9803, 0.8572, 0.8067], ["O", 0.3242, 0.1576, 0.7331], ["O", 0.1017, 0.0189, 0.8617], ["O", 0.7678, 0.8586, 0.8828], ["O", 0.4644, 0.9745, 0.9666], ["O", 0.7974, 0.6529, 0.9652], ["B", 0.2477, 0.2819, 0.8999], ["B", 0.8703, 0.1395, 0.685], ["O", 0.6363, 0.7745, 0.7517], ["B", 0.392, 0.1643, 0.65], ["O", 0.516, 0.9812, 0.862], ["O", 0.117, 0.884, 0.81], ["O", 0.1304, 0.9652, 0.7067], ["B", 0.5464, 0.444, 0.7855], ["B", 0.4789, 0.0152, 0.9389], ["O", 0.149, 0.3493, 0.6263], ["O", 0.6708, 0.3597, 0.6278], ["O", 0.2237, 0.8875, 0.8694], ["B", 0.047, 0.8343, 0.6944], ["O", 0.8663, 0.0385, 0.6671], ["Nb", 0.6812, 0.8421, 0.9216], ["O", 0.4822, 0.2936, 0.6625], ["B", 0.6058, 0.6816, 0.6377], ["B", 0.6168, 0.3908, 0.6525], ["O", 0.3059, 0.1403, 0.965], ["B", 0.0035, 0.7785, 0.6388], ["Nb", 0.4512, 0.5971, 0.7332], ["O", 0.3381, 0.1169, 0.8442], ["O", 0.0251, 0.5203, 0.966], ["O", 0.4008, 0.706, 0.7167], ["O", 0.6564, 0.8109, 0.6232], ["O", 0.5288, 0.5463, 0.6245], ["O", 0.2686, 0.5697, 0.6677], ["O", 0.8529, 0.1525, 0.9669], ["O", 0.0396, 0.3203, 0.7434], ["O", 0.1658, 0.3506, 0.9656], ["O", 0.7584, 0.2314, 0.8838], ["B", 0.224, 0.0062, 0.8578], ["O", 0.7771, 0.4253, 0.8562], ["O", 0.7656, 0.2258, 0.8323], ["Nb", 0.1901, 0.9922, 0.9349], ["O", 0.2289, 0.3906, 0.9119], ["O", 0.0017, 0.4908, 0.6237], ["O", 0.7779, 0.9993, 0.7936], ["O", 0.6634, 0.6559, 0.9248], ["O", 0.5091, 0.82, 0.9105], ["O", 0.3777, 0.5756, 0.7747], ["Nb", 0.7012, 0.1146, 0.7988], ["Nb", 0.8618, 0.285, 0.7315], ["O", 0.3541, 0.9639, 0.9212], ["O", 0.3361, 0.6797, 0.6232], ["O", 0.8467, 0.1469, 0.6247], ["O", 0.3211, 0.159, 0.6252], ["O", 0.5817, 0.5599, 0.7096], ["O", 0.8863, 0.8244, 0.8299], ["O", 0.2434, 0.8657, 0.7539], ["O", 0.2787, 0.4038, 0.7272], ["O", 0.6228, 0.6876, 0.6665], ["O", 0.3759, 0.8258, 0.6647], ["B", 0.9025, 0.072, 0.9526], ["O", 0.9912, 0.7091, 0.7107], ["Nb", 0.7695, 0.2935, 0.9237], ["Nb", 0.0815, 0.441, 0.655], ["B", 0.1864, 0.0885, 0.7223], ["O", 0.6636, 0.5799, 0.7843], ["O", 0.0282, 0.8874, 0.9126], ["O", 0.4901, 0.9911, 0.6254], ["O", 0.8717, 0.6991, 0.6245], ["B", 0.8951, 0.0622, 0.6381], ["O", 0.7544, 0.2392, 0.765], ["B", 0.3856, 0.2174, 0.7591], ["O", 0.1505, 0.8512, 0.9651], ["O", 0.3124, 0.6454, 0.9646], ["O", 0.6949, 0.5106, 0.6692], ["O", 0.5752, 0.7535, 0.8156]]}, "structure_after_r2scan": {"lattice_angstrom": [[9.228, 5.328, 0.0], [-9.228, 5.328, 0.0], [0.0, 0.0, 46.455]], "sites_fractional": [["Si", 0.0, 0.4979, 0.5891], ["Si", 0.1616, 0.8324, 0.5894], ["Si", 0.9963, 0.0031, 0.5889], ["Si", 0.1666, 0.3374, 0.5907], ["Si", 0.3333, 0.6708, 0.5887], ["Si", 0.331, 0.1665, 0.5903], ["Si", 0.5049, 0.5078, 0.5895], ["Si", 0.6647, 0.8296, 0.5883], ["Si", 0.4994, 0.9998, 0.5902], ["Si", 0.6676, 0.3386, 0.592], ["Si", 0.8415, 0.6736, 0.5894], ["Si", 0.8348, 0.164, 0.5896], ["C", 0.1652, 0.6673, 0.576], ["C", 0.3323, 0.9997, 0.5771], ["C", 0.1664, 0.1696, 0.5772], ["C", 0.3348, 0.503, 0.5769], ["C", 0.5006, 0.8353, 0.5758], ["C", 0.4996, 0.3355, 0.5778], ["C", 0.6719, 0.6679, 0.5753], ["C", 0.8293, 0.9979, 0.5752], ["C", 0.6678, 0.1698, 0.5784], ["C", 0.8343, 0.5018, 0.5771], ["C", 0.0018, 0.8398, 0.5753], ["C", 0.9992, 0.3319, 0.5759], ["Si", 0.1663, 0.6667, 0.5356], ["Si", 0.3328, 0.9995, 0.536], ["Si", 0.1666, 0.1673, 0.5361], ["Si", 0.3334, 0.5001, 0.5359], ["Si", 0.5001, 0.8338, 0.5354], ["Si", 0.5001, 0.3338, 0.5364], ["Si", 0.6681, 0.6668, 0.5353], ["Si", 0.8323, 0.9992, 0.5352], ["Si", 0.6671, 0.1675, 0.5365], ["Si", 0.8331, 0.5, 0.5361], ["Si", 0.0002, 0.8347, 0.5353], ["Si", 0.9998, 0.3328, 0.5356], ["C", 0.1667, 0.5, 0.5223], ["C", 0.3333, 0.8333, 0.5223], ["C", 0.1667, 1.0, 0.5223], ["C", 0.3333, 0.3333, 0.5223], ["C", 0.5, 0.6667, 0.5223], ["C", 0.5, 0.1667, 0.5223], ["C", 0.6667, 0.5, 0.5223], ["C", 0.8333, 0.8333, 0.5223], ["C", 0.6667, 1.0, 0.5223], ["C", 0.8333, 0.3333, 0.5223], ["C", 0.0, 0.6667, 0.5223], ["C", 0.0, 0.1667, 0.5223], ["Si", 0.1667, 0.5, 0.4815], ["Si", 0.3333, 0.8333, 0.4815], ["Si", 0.1667, 1.0, 0.4815], ["Si", 0.3333, 0.3333, 0.4815], ["Si", 0.5, 0.6667, 0.4815], ["Si", 0.5, 0.1667, 0.4815], ["Si", 0.6667, 0.5, 0.4815], ["Si", 0.8333, 0.8333, 0.4815], ["Si", 0.6667, 1.0, 0.4815], ["Si", 0.8333, 0.3333, 0.4815], ["Si", 0.0, 0.6667, 0.4815], ["Si", 0.0, 0.1667, 0.4815], ["C", 0.1667, 0.6667, 0.4679], ["C", 0.3333, 0.0, 0.4679], ["C", 0.1667, 0.1667, 0.4679], ["C", 0.3333, 0.5, 0.4679], ["C", 0.5, 0.8333, 0.4679], ["C", 0.5, 0.3333, 0.4679], ["C", 0.6667, 0.6667, 0.4679], ["C", 0.8333, 0.0, 0.4679], ["C", 0.6667, 0.1667, 0.4679], ["C", 0.8333, 0.5, 0.4679], ["C", 0.0, 0.8333, 0.4679], ["C", 0.0, 0.3333, 0.4679], ["Si", 0.1667, 0.6667, 0.4273], ["Si", 0.3333, 0.0, 0.4273], ["Si", 0.1667, 0.1667, 0.4273], ["Si", 0.3333, 0.5, 0.4273], ["Si", 0.5, 0.8333, 0.4273], ["Si", 0.5, 0.3333, 0.4273], ["Si", 0.6667, 0.6667, 0.4273], ["Si", 0.8333, 0.0, 0.4273], ["Si", 0.6667, 0.1667, 0.4273], ["Si", 0.8333, 0.5, 0.4273], ["Si", 0.0, 0.8333, 0.4273], ["Si", 0.0, 0.3333, 0.4273], ["C", 1.0, 0.5, 0.4139], ["C", 0.1667, 0.8333, 0.4139], ["C", 0.0, 0.0, 0.4139], ["C", 0.1667, 0.3333, 0.4139], ["C", 0.3333, 0.6667, 0.4139], ["C", 0.3333, 0.1667, 0.4139], ["C", 0.5, 0.5, 0.4139], ["C", 0.6667, 0.8333, 0.4139], ["C", 0.5, 1.0, 0.4139], ["C", 0.6667, 0.3333, 0.4139], ["C", 0.8333, 0.6667, 0.4139], ["C", 0.8333, 0.1667, 0.4139], ["Si", 1.0, 0.5, 0.3731], ["Si", 0.1667, 0.8333, 0.3731], ["Si", 0.0, 0.0, 0.3731], ["Si", 0.1667, 0.3333, 0.3731], ["Si", 0.3333, 0.6667, 0.3731], ["Si", 0.3333, 0.1667, 0.3731], ["Si", 0.5, 0.5, 0.3731], ["Si", 0.6667, 0.8333, 0.3731], ["Si", 0.5, 1.0, 0.3731], ["Si", 0.6667, 0.3333, 0.3731], ["Si", 0.8333, 0.6667, 0.3731], ["Si", 0.8333, 0.1667, 0.3731], ["C", 0.1667, 0.6667, 0.3595], ["C", 0.3333, 0.0, 0.3595], ["C", 0.1667, 0.1667, 0.3595], ["C", 0.3333, 0.5, 0.3595], ["C", 0.5, 0.8333, 0.3595], ["C", 0.5, 0.3333, 0.3595], ["C", 0.6667, 0.6667, 0.3595], ["C", 0.8333, 0.0, 0.3595], ["C", 0.6667, 0.1667, 0.3595], ["C", 0.8333, 0.5, 0.3595], ["C", 0.0, 0.8333, 0.3595], ["C", 0.0, 0.3333, 0.3595], ["H", 0.1667, 0.6667, 0.3365], ["H", 0.3333, 0.0, 0.3365], ["H", 0.1667, 0.1667, 0.3365], ["H", 0.3333, 0.5, 0.3365], ["H", 0.5, 0.8333, 0.3365], ["H", 0.5, 0.3333, 0.3365], ["H", 0.6667, 0.6667, 0.3365], ["H", 0.8333, 0.0, 0.3365], ["H", 0.6667, 0.1667, 0.3365], ["H", 0.8333, 0.5, 0.3365], ["H", 0.0, 0.8333, 0.3365], ["H", 0.0, 0.3333, 0.3365], ["Si", 0.0031, 0.5021, 0.0004], ["Si", 0.1647, 0.8333, 0.0003], ["Si", 0.9985, 0.0019, 0.0012], ["Si", 0.1676, 0.3336, 0.0005], ["Si", 0.3313, 0.6626, 0.9995], ["Si", 0.3293, 0.1606, 0.9997], ["Si", 0.5044, 0.4986, 0.0], ["Si", 0.6654, 0.832, 1.0], ["Si", 0.4945, 0.994, 0.0013], ["Si", 0.6722, 0.3284, 0.9973], ["Si", 0.8278, 0.6623, 0.0002], ["Si", 0.8363, 0.1637, 0.0017], ["C", 0.1682, 0.6684, 0.0137], ["C", 0.3311, 0.9979, 0.0145], ["C", 0.1666, 0.1665, 0.0138], ["C", 0.3364, 0.4986, 0.0132], ["C", 0.4981, 0.8292, 0.0132], ["C", 0.5018, 0.3287, 0.0114], ["C", 0.6657, 0.6665, 0.0143], ["C", 0.8314, 0.9965, 0.0147], ["C", 0.6662, 0.1618, 0.0128], ["C", 0.8335, 0.4981, 0.0127], ["C", 0.9963, 0.8317, 0.0127], ["C", 0.0003, 0.3336, 0.0141], ["Si", 0.1673, 0.6674, 0.0541], ["Si", 0.3326, 0.9995, 0.0545], ["Si", 0.1669, 0.1669, 0.0542], ["Si", 0.3342, 0.4999, 0.0539], ["Si", 0.4994, 0.8319, 0.054], ["Si", 0.5005, 0.3321, 0.0532], ["Si", 0.6664, 0.667, 0.0544], ["Si", 0.8326, 0.9988, 0.0547], ["Si", 0.6665, 0.1661, 0.0539], ["Si", 0.833, 0.4993, 0.0537], ["Si", 0.9989, 0.8328, 0.0539], ["Si", 0.0001, 0.3335, 0.0543], ["C", 0.1667, 0.5, 0.0676], ["C", 0.3333, 0.8333, 0.0676], ["C", 0.1667, 1.0, 0.0676], ["C", 0.3333, 0.3333, 0.0676], ["C", 0.5, 0.6667, 0.0676], ["C", 0.5, 0.1667, 0.0676], ["C", 0.6667, 0.5, 0.0676], ["C", 0.8333, 0.8333, 0.0676], ["C", 0.6667, 1.0, 0.0676], ["C", 0.8333, 0.3333, 0.0676], ["C", 0.0, 0.6667, 0.0676], ["C", 0.0, 0.1667, 0.0676], ["Si", 0.1667, 0.5, 0.1084], ["Si", 0.3333, 0.8333, 0.1084], ["Si", 0.1667, 1.0, 0.1084], ["Si", 0.3333, 0.3333, 0.1084], ["Si", 0.5, 0.6667, 0.1084], ["Si", 0.5, 0.1667, 0.1084], ["Si", 0.6667, 0.5, 0.1084], ["Si", 0.8333, 0.8333, 0.1084], ["Si", 0.6667, 1.0, 0.1084], ["Si", 0.8333, 0.3333, 0.1084], ["Si", 0.0, 0.6667, 0.1084], ["Si", 0.0, 0.1667, 0.1084], ["C", 0.1667, 0.6667, 0.122], ["C", 0.3333, 0.0, 0.122], ["C", 0.1667, 0.1667, 0.122], ["C", 0.3333, 0.5, 0.122], ["C", 0.5, 0.8333, 0.122], ["C", 0.5, 0.3333, 0.122], ["C", 0.6667, 0.6667, 0.122], ["C", 0.8333, 0.0, 0.122], ["C", 0.6667, 0.1667, 0.122], ["C", 0.8333, 0.5, 0.122], ["C", 0.0, 0.8333, 0.122], ["C", 0.0, 0.3333, 0.122], ["Si", 0.1667, 0.6667, 0.1626], ["Si", 0.3333, 0.0, 0.1626], ["Si", 0.1667, 0.1667, 0.1626], ["Si", 0.3333, 0.5, 0.1626], ["Si", 0.5, 0.8333, 0.1626], ["Si", 0.5, 0.3333, 0.1626], ["Si", 0.6667, 0.6667, 0.1626], ["Si", 0.8333, 0.0, 0.1626], ["Si", 0.6667, 0.1667, 0.1626], ["Si", 0.8333, 0.5, 0.1626], ["Si", 0.0, 0.8333, 0.1626], ["Si", 0.0, 0.3333, 0.1626], ["C", 1.0, 0.5, 0.176], ["C", 0.1667, 0.8333, 0.176], ["C", 0.0, 0.0, 0.176], ["C", 0.1667, 0.3333, 0.176], ["C", 0.3333, 0.6667, 0.176], ["C", 0.3333, 0.1667, 0.176], ["C", 0.5, 0.5, 0.176], ["C", 0.6667, 0.8333, 0.176], ["C", 0.5, 1.0, 0.176], ["C", 0.6667, 0.3333, 0.176], ["C", 0.8333, 0.6667, 0.176], ["C", 0.8333, 0.1667, 0.176], ["Si", 1.0, 0.5, 0.2168], ["Si", 0.1667, 0.8333, 0.2168], ["Si", 0.0, 0.0, 0.2168], ["Si", 0.1667, 0.3333, 0.2168], ["Si", 0.3333, 0.6667, 0.2168], ["Si", 0.3333, 0.1667, 0.2168], ["Si", 0.5, 0.5, 0.2168], ["Si", 0.6667, 0.8333, 0.2168], ["Si", 0.5, 1.0, 0.2168], ["Si", 0.6667, 0.3333, 0.2168], ["Si", 0.8333, 0.6667, 0.2168], ["Si", 0.8333, 0.1667, 0.2168], ["C", 0.1667, 0.6667, 0.2304], ["C", 0.3333, 0.0, 0.2304], ["C", 0.1667, 0.1667, 0.2304], ["C", 0.3333, 0.5, 0.2304], ["C", 0.5, 0.8333, 0.2304], ["C", 0.5, 0.3333, 0.2304], ["C", 0.6667, 0.6667, 0.2304], ["C", 0.8333, 0.0, 0.2304], ["C", 0.6667, 0.1667, 0.2304], ["C", 0.8333, 0.5, 0.2304], ["C", 0.0, 0.8333, 0.2304], ["C", 0.0, 0.3333, 0.2304], ["H", 0.1667, 0.6667, 0.2534], ["H", 0.3333, 0.0, 0.2534], ["H", 0.1667, 0.1667, 0.2534], ["H", 0.3333, 0.5, 0.2534], ["H", 0.5, 0.8333, 0.2534], ["H", 0.5, 0.3333, 0.2534], ["H", 0.6667, 0.6667, 0.2534], ["H", 0.8333, 0.0, 0.2534], ["H", 0.6667, 0.1667, 0.2534], ["H", 0.8333, 0.5, 0.2534], ["H", 0.0, 0.8333, 0.2534], ["H", 0.0, 0.3333, 0.2534], ["Nb", 0.2186, 0.4666, 0.8724], ["O", 0.2971, 0.7306, 0.8042], ["O", 0.8219, 0.1286, 0.7106], ["Nb", 0.3001, 0.9059, 0.789], ["Nb", 0.9335, 0.8324, 0.8746], ["B", 0.9809, 0.5748, 0.7032], ["O", 0.6672, 0.8377, 0.9643], ["O", 0.5121, 0.3435, 0.7615], ["O", 0.8804, 0.6394, 0.8793], ["O", 0.0247, 0.5461, 0.678], ["Nb", 0.7376, 0.7656, 0.7891], ["O", 0.9654, 0.3459, 0.9243], ["O", 0.4888, 0.3818, 0.8118], ["O", 0.5241, 0.9898, 0.7925], ["O", 0.7575, 0.436, 0.9089], ["O", 0.0422, 0.3918, 0.8627], ["O", 0.2153, 0.5984, 0.9057], ["Nb", 0.3055, 0.2503, 0.8285], ["O", 0.007, 0.8114, 0.6667], ["O", 0.277, 0.303, 0.8707], ["B", 0.6527, 0.5842, 0.6826], ["Nb", 0.3784, 0.8312, 0.8805], ["O", 0.9754, 0.0079, 0.6242], ["B", 0.7648, 0.2768, 0.8599], ["O", 0.6984, 0.3194, 0.9628], ["O", 0.3792, 0.0429, 0.6627], ["B", 0.6665, 0.6005, 0.952], ["B", 0.8025, 0.4932, 0.8819], ["O", 0.2828, 0.4428, 0.8304], ["O", 0.9072, 0.4576, 0.7224], ["B", 0.3443, 0.7012, 0.6525], ["O", 0.3442, 0.6679, 0.8569], ["O", 0.1305, 0.1546, 0.7262], ["B", 0.1878, 0.2991, 0.7318], ["O", 0.1339, 0.8188, 0.6245], ["B", 0.4211, 0.9548, 0.6505], ["O", 0.8582, 0.0272, 0.9255], ["O", 0.5348, 0.5132, 0.9649], ["O", 0.3627, 0.117, 0.7841], ["O", 0.939, 0.8379, 0.7824], ["O", 0.1566, 0.1726, 0.8068], ["Nb", 0.3869, 0.6241, 0.811], ["Nb", 0.1589, 0.4889, 0.9411], ["O", 0.0101, 0.2857, 0.6806], ["O", 0.9912, 0.021, 0.9656], ["O", 0.6166, 0.0792, 0.9286], ["O", 0.2502, 0.1571, 0.9121], ["B", 0.9959, 0.8389, 0.8091], ["O", 0.3428, 0.1401, 0.7336], ["O", 0.1044, 0.0049, 0.8618], ["O", 0.7763, 0.8499, 0.8834], ["O", 0.4604, 0.9674, 0.9672], ["O", 0.7982, 0.6486, 0.9652], ["B", 0.2517, 0.2701, 0.8999], ["B", 0.8991, 0.1453, 0.6857], ["O", 0.6583, 0.7717, 0.7552], ["B", 0.3946, 0.1649, 0.6497], ["O", 0.5114, 0.9578, 0.8593], ["O", 0.1335, 0.8675, 0.8125], ["O", 0.1446, 0.963, 0.7053], ["B", 0.5599, 0.4273, 0.7862], ["B", 0.4831, 0.003, 0.9393], ["O", 0.1579, 0.3502, 0.6257], ["O", 0.6695, 0.3513, 0.6272], ["O", 0.224, 0.8723, 0.8704], ["B", 0.0574, 0.8298, 0.6944], ["O", 0.8727, 0.0382, 0.6672], ["Nb", 0.6838, 0.8384, 0.9219], ["O", 0.4856, 0.2948, 0.6621], ["B", 0.6102, 0.6771, 0.6379], ["B", 0.6215, 0.3874, 0.652], ["O", 0.3066, 0.134, 0.965], ["B", 0.0037, 0.7754, 0.6389], ["Nb", 0.4859, 0.6006, 0.7342], ["O", 0.3433, 0.1047, 0.8457], ["O", 0.0252, 0.5133, 0.9656], ["O", 0.435, 0.7054, 0.7163], ["O", 0.6555, 0.8065, 0.6235], ["O", 0.5304, 0.543, 0.6244], ["O", 0.2847, 0.5736, 0.668], ["O", 0.8536, 0.1504, 0.9665], ["O", 0.085, 0.3325, 0.7439], ["O", 0.1668, 0.3444, 0.9655], ["O", 0.755, 0.2148, 0.8854], ["B", 0.2269, 0.9923, 0.8586], ["O", 0.7757, 0.411, 0.8577], ["O", 0.7591, 0.2083, 0.8342], ["Nb", 0.2013, 0.9856, 0.9353], ["O", 0.2294, 0.3764, 0.9118], ["O", 0.0044, 0.488, 0.6242], ["O", 0.7907, 0.9799, 0.7995], ["O", 0.6649, 0.6522, 0.9249], ["O", 0.5097, 0.8087, 0.9093], ["O", 0.3962, 0.5626, 0.7744], ["Nb", 0.7125, 0.0947, 0.8015], ["Nb", 0.9009, 0.2906, 0.7358], ["O", 0.3615, 0.9567, 0.921], ["O", 0.3299, 0.6799, 0.6234], ["O", 0.8486, 0.1443, 0.6247], ["O", 0.3216, 0.1582, 0.6252], ["O", 0.6235, 0.5719, 0.7108], ["O", 0.8976, 0.8005, 0.8315], ["O", 0.2451, 0.8483, 0.755], ["O", 0.3195, 0.4046, 0.7256], ["O", 0.634, 0.6825, 0.6664], ["O", 0.3921, 0.8311, 0.6648], ["B", 0.9041, 0.0687, 0.9527], ["O", 0.0081, 0.7077, 0.7114], ["Nb", 0.7713, 0.2797, 0.9254], ["Nb", 0.0971, 0.4451, 0.6546], ["B", 0.2076, 0.0826, 0.7222], ["O", 0.6778, 0.5631, 0.7848], ["O", 0.0339, 0.8808, 0.9135], ["O", 0.4971, 0.9941, 0.6251], ["O", 0.8722, 0.6984, 0.6244], ["B", 0.8984, 0.061, 0.6381], ["O", 0.7944, 0.2315, 0.7691], ["B", 0.4032, 0.1991, 0.7599], ["O", 0.1533, 0.8446, 0.9652], ["O", 0.3126, 0.6405, 0.9643], ["O", 0.7065, 0.5059, 0.6682], ["O", 0.5859, 0.7248, 0.8181]]}, "definitions": "The barrier for holes is the channel's valence edge less the insulator's, and that for electrons is the insulator's conduction edge less the channel's. By our own rule, the glass's valence edge passes over one filled level for every 20 anions, which in oxides usually puts it 0.2 to 0.7 eV under the highest, and with nitrogen can put it further. Its conduction edge passes over up to as many empty levels that are spread over fewer than ten atoms.", "run_times": ["r²SCAN and HSE06 on the channel's crystal (8 atoms): 8 s on 16 vCPUs (Intel Xeon).", "melt, quench and vibrations of the glass with PET-MAD, 6 runs (116 atoms): 2,376 to 4,167 s each on 4 vCPUs (AMD EPYC).", "r²SCAN relaxation of the glass in the DFT code, 6 runs (116 atoms): 283 to 1,138 s each on 16 vCPUs (AMD EPYC, Intel Xeon).", "levels of the glass in the DFT code, once with HSE06 and twice with dielectric-dependent PBE0, 6 runs (116 atoms): 295 to 1,042 s each on 16 vCPUs (AMD EPYC, Intel Xeon).", "melt and quench of the insulator on the channel with PET-MAD, 10 runs (290 atoms): 1,034 to 2,126 s each on 16 vCPUs (AMD EPYC, Intel Xeon).", "r²SCAN relaxation of the stack in the DFT code, 10 runs (386 atoms): 298 to 836 s each on 16 vCPUs (AMD EPYC, Intel Xeon)."]}